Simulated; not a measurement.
{"formula": "NiCr2Se4", "space_group": "C2/m", "property": "phonon spectrum", "method": {"name": "harmonic phonons by finite displacements in r²SCAN", "program": "The DFT code for the forces and phonopy 4.13 for the interpolation, with our own scripts for the force constants and sums", "known_error": "In our tests of r²SCAN on magnetic insulators, mostly with a U, the highest optical frequency at Γ, without any longitudinal shift, was typically 1% from the measured one and at worst 35% (17 crystals), and the entropy, which lacks the spins' part, up to 22% too low (4)."}, "notes": ["The force constants are from frozen waves at 6 distinct wavevectors, on a superlattice that is at least 7 Å across.", "On a superlattice under 10 Å across the displacements may be off by 5% or more, since it has few of the long waves on which they rest.", "The sums over the modes are given whether or not the crystal survives to each temperature, and leave out anharmonicity, thermal expansion and the spins' part.", "An instability between the calculated wavevectors could be missed, as could a weak one to a uniform strain.", "The Debye temperature is that of a Debye spectrum with the same mean frequency, and can lie far from the usual one, which rests on the sound waves.", "The dispersion's lines are in the reciprocal axes of the conventional cell, and run from Γ up to the wave that doubles the primitive cell. A point with * is interpolated, which is least sure for the lowest branches, and can make a real mode imaginary. On a superlattice under 10 Å across, a low mode with * can be off by half or more, as one was in our test of HfVGe. Without the LO–TO splitting, its longitudinal modes may be too low at ζ = 0, and any interpolated point is less sure.", "Wavevectors q are in the reciprocal axes of the conventional cell.", "The remaining notes are on the crystal's structure and ground state.", "r²SCAN's large moments can open a gap in a chalcogenide or pnictide of Fe, Co or Ni that is really a metal, as FeSe is, though a real gap may also be over twice as wide.", "r²SCAN can choose the wrong magnetic order, or give one to a crystal that really has none."], "caution": "Some of these results are doubtful; see the notes after them.", "values": {"has_imaginary_modes": false, "highest_frequency_cm-1": 295, "optical_frequencies_at_gamma_cm-1": [111, 114, 115, 132, 145, 147, 149, 150, 165, 173, 193, 212, 231, 244, 246, 255, 271, 293], "frequencies_at_zone_boundary_cm-1": {"q = (1, 0, 0)": [54, 65, 92, 96, 96, 116, 125, 137, 140, 152, 153, 165, 183, 196, 197, 234, 242, 246, 254, 274, 295], "q = (1, 0, 1/2)": [59, 59, 81, 88, 105, 112, 114, 116, 150, 162, 163, 177, 188, 190, 201, 231, 243, 251, 256, 270, 276], "q = (0, 0, 1/2)": [68, 81, 82, 85, 106, 112, 125, 126, 142, 147, 156, 168, 182, 195, 196, 236, 243, 254, 257, 276, 281], "q = (1/2, 1/2, 0)": [91, 104, 106, 122, 128, 130, 142, 148, 156, 168, 172, 180, 183, 188, 198, 242, 243, 250, 253, 261, 265], "q = (1/2, 1/2, 1/2)": [96, 103, 111, 117, 120, 127, 142, 146, 156, 162, 169, 171, 188, 193, 207, 237, 239, 244, 245, 280, 281]}, "dispersion_cm-1": {"(ζ, 0, 0)": {"ζ = 0": [0, 0, 0, 111, 114, 115, 132, 145, 147, 149, 150, 165, 173, 193, 212, 231, 244, 246, 255, 271, 293], "ζ = 1/4*": [18, 20, 32, 110, 113, 116, 130, 142, 145, 149, 155, 162, 178, 191, 210, 231, 244, 246, 255, 272, 294], "ζ = 1/2*": [35, 40, 61, 104, 113, 114, 127, 137, 141, 152, 160, 160, 185, 189, 206, 233, 243, 246, 255, 273, 294], "ζ = 3/4*": [48, 56, 85, 96, 104, 115, 127, 137, 139, 152, 156, 164, 184, 193, 201, 234, 243, 246, 254, 274, 295], "ζ = 1": [54, 65, 92, 96, 96, 116, 125, 137, 140, 152, 153, 165, 183, 196, 197, 234, 242, 246, 254, 274, 295]}, "(0, ζ, 0)": {"ζ = 0": [0, 0, 0, 111, 114, 115, 132, 145, 147, 149, 150, 165, 173, 193, 212, 231, 244, 246, 255, 271, 293], "ζ = 1/4*": [52, 71, 104, 123, 127, 129, 130, 144, 146, 155, 164, 166, 170, 192, 203, 243, 243, 249, 257, 259, 279], "ζ = 1/2*": [95, 100, 105, 124, 125, 134, 143, 147, 153, 169, 170, 177, 186, 191, 196, 241, 244, 251, 253, 262, 264], "ζ = 3/4*": [79, 89, 92, 113, 115, 129, 133, 140, 159, 162, 166, 173, 181, 187, 194, 242, 245, 249, 255, 259, 281], "ζ = 1": [54, 65, 92, 96, 96, 116, 125, 137, 140, 152, 153, 165, 183, 196, 197, 234, 242, 246, 254, 274, 295]}, "(0, 0, ζ)": {"ζ = 0": [0, 0, 0, 111, 114, 115, 132, 145, 147, 149, 150, 165, 173, 193, 212, 231, 244, 246, 255, 271, 293], "ζ = 1/8*": [21, 23, 34, 110, 112, 114, 128, 141, 148, 152, 153, 159, 180, 194, 208, 232, 244, 245, 256, 272, 291], "ζ = 1/4*": [40, 44, 67, 106, 107, 108, 125, 138, 147, 147, 154, 165, 187, 196, 198, 233, 244, 246, 259, 274, 287], "ζ = 3/8*": [58, 64, 89, 96, 102, 106, 123, 133, 143, 147, 156, 168, 186, 193, 196, 235, 243, 250, 260, 275, 282], "ζ = 1/2": [68, 81, 82, 85, 106, 112, 125, 126, 142, 147, 156, 168, 182, 195, 196, 236, 243, 254, 257, 276, 281]}}, "density_of_states": {"bin_width_cm-1": 20, "percent_of_modes": [0, 0, 1, 3, 6, 12, 11, 12, 11, 11, 2, 3, 16, 8, 2]}, "mean_frequency_cm-1": 172, "mean_frequency_by_element_cm-1": {"Ni": 142, "Cr": 215, "Se": 159}, "debye_temperature_of_the_mean_frequency_K": 331, "widest_gap_cm-1": 19, "branch_groups": [{"branches": 15, "range_cm-1": [0, 212], "kinetic_energy_percent": {"Se": 68, "Ni": 20, "Cr": 12}}, {"branches": 6, "range_cm-1": [231, 295], "kinetic_energy_percent": {"Cr": 70, "Se": 29}}], "zero_point_energy_meV_per_atom": 32.1, "vibrational_free_energy_meV_per_atom": {"50 K": 32, "100 K": 28, "200 K": 11, "298 K": -18, "600 K": -148, "1000 K": -379}, "vibrational_entropy_J_per_K_mol_atoms": {"50 K": 2.6, "100 K": 10.0, "200 K": 23.2, "298 K": 32.2, "600 K": 49.1, "1000 K": 61.7}, "isochoric_heat_capacity_J_per_K_mol_atoms": {"50 K": 6.2, "100 K": 15.4, "200 K": 21.7, "298 K": 23.4, "600 K": 24.5, "1000 K": 24.8}, "isochoric_specific_heat_at_298_K_J_per_g_K": 0.342, "mean_on_site_force_constant_N_per_m": {"Ni": 75, "Cr": 155, "Se": 130}, "rms_displacement_along_one_axis_at_298_K_Å": {"Ni": 0.094, "Cr": 0.079, "Se": 0.079}, "rms_displacement_along_one_axis_at_0_K_Å": {"Ni": 0.047, "Cr": 0.043, "Se": 0.04}, "rms_displacement_by_axis_at_298_K_Å": {"Ni": {"a": 0.094, "b": 0.096, "c": 0.096}, "Cr": {"a": 0.082, "b": 0.079, "c": 0.079}, "Se": {"a": 0.083, "b": 0.078, "c": 0.078}}}, "structure": {"cell": {"a": 13.06, "b": 3.639, "c": 6.237, "beta": 117.44}, "sites": [["Ni", "2a", 0, 0, 0], ["Cr", "4i", 0.2597, 0, 0.2793], ["Se", "4i", 0.1196, 0, 0.4489], ["Se", "4i", 0.3672, 0, 0.0248]], "relaxed_in": "r²SCAN", "starting_structure": "a calculated one from the Materials Project"}, "ground_state": {"method": "r²SCAN", "program": "dft", "energy_above_hull_meV_per_atom": 4, "magnetic_order": "antiferromagnetic"}, "notes_on_the_results": {"notes": ["With so small a gap the electrons are smeared by 0.15 eV, as a metal's are, which can put some of them across it.", "The band gap in r²SCAN is too small for Born charges, so the LO–TO splitting is left out near Γ, and the top of each band of modes may be too low. So may the highest frequency, and any gap between the bands may be too wide or not be real.", "The zone's boundary is listed only where a wave doubles the cell. The softest mode there has 67% of its kinetic energy on Se and 33% on Cr, and moves the atoms mostly along b.", "The forces are those of its calculated antiferromagnetic order at 0 K."]}, "run_times": {"this_property": ["r²SCAN single point, 65 runs (spin-polarised): from 33 s (14 atoms, 384 k-points) to 5.2 min (28 atoms, 192 k-points) on 16 vCPUs, summing to 3.4 h.", "phonopy, phonon spectrum and thermal properties from given force constants (7 atoms): 2 s on 4 vCPUs (AMD EPYC).", "phonopy, phonon density of states from given force constants (7 atoms): 2 s on 4 vCPUs (AMD EPYC).", "phonopy, phonon dispersion from given force constants (7 atoms): 2 s on 4 vCPUs (AMD EPYC).", "Together these used 55 vCPU-hours."]}}